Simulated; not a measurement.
{"formula": "WMo2Te2Se4", "space_group": "P3m1", "property": "spin–orbit splittings at the band edges", "method": {"name": "r²SCAN with spin–orbit coupling", "program": "dft", "known_error": "In our tests on 11 semiconductors with no atom heavier than tellurium, r²SCAN's split-off energies were typically 5% under the measured ones (in Carrier and Wei, arXiv:cond-mat/0403409), while its gaps are usually too narrow, and its spin splittings have had only one test against measurement (Sakano et al., arXiv:1205.3005)."}, "notes": ["The bands, and so the gap, were made self-consistent with spin–orbit coupling, with no atom moved.", "The remaining notes are on the crystal's structure and ground state.", "The ground state's two gaps alone don't show whether spin–orbit coupling has inverted the bands.", "Without spin–orbit coupling, a narrow gap in r²SCAN+rVV10 of a compound of Sb, Te, Hg or Tl can be too wide as well as too narrow.", "With spin–orbit coupling a gap in r²SCAN+rVV10 is usually too narrow, unless the bands are inverted, so it needn't be nearer the real one than the gap without."], "caution": "Some of these results are doubtful; see the notes after them.", "structure": {"cell": {"a": 3.379, "c": 20.844}, "sites": [["W", "1a", 0, 0, 0], ["Mo", "1a", 0, 0, 0.3601], ["Mo", "1b", "1/3", "2/3", 0.671], ["Te", "1b", "1/3", "2/3", 0.0894], ["Te", "1b", "1/3", "2/3", 0.9105], ["Se", "1a", 0, 0, 0.5926], ["Se", "1a", 0, 0, 0.7494], ["Se", "1b", "1/3", "2/3", 0.2818], ["Se", "1b", "1/3", "2/3", 0.4385]], "relaxed_in": "r²SCAN+rVV10", "starting_structure": "a calculated one from the Alexandria database"}, "values": {"r²SCAN_gap_without_the_coupling_eV": 0.5, "r²SCAN_gap_with_the_coupling_eV": 0.27, "valence_top_at": "H", "conduction_bottom_at": "H", "valence_spin_splitting_meV": 430, "conduction_spin_splitting_meV": 16}, "ground_state": {"method": "r²SCAN+rVV10", "program": "dft", "energy_above_hull_meV_per_atom": 65, "magnetic_order": "none"}, "notes_on_the_results": {"notes": ["In so narrow a gap the coupling may have inverted the bands, which this calculation doesn't check.", "Without the coupling, neither edge is a threefold level that lies clear of the other bands, so no split-off energy is given.", "Spins at the valence edge: the band's two branches lie 429 meV apart, with their spins along [0 0 1]. The edge is a valley away from the k-points at which time reversal makes them meet, so it has no linear coefficient. Of such points the band comes nearest to the edge at L, 343 meV lower, near which its branches part by 2αk, with α of 1.67 eV Å along [0 1 0] and next to nothing across it.", "Spins at the conduction edge: the band's two branches lie 16 meV apart, with their spins along [0 0 1]. The edge is a valley away from the k-points at which time reversal makes them meet, so it has no linear coefficient.", "The remaining notes are on the crystal's structure and ground state.", "Another structure of this formula, one from the Materials Project in space group P3m1 too but with its atoms arranged differently, lies 9 meV per atom below the crystal."]}, "run_times": {"this_property": ["r²SCAN single point, 2 runs (9 atoms): 7 s (98 k-points) and 15 s (242 k-points) on 4 vCPUs.", "r²SCAN single point with band energies, 2 runs (9 atoms, 144 k-points): 14 s (bands at 20 k-points) and 26 s (bands at 102 k-points) on 4 vCPUs (AMD EPYC).", "r²SCAN+SOC single point with band energies (9 atoms, 144 k-points, with a search for the band edges over many further k-points): 37 s on 16 vCPUs (AMD EPYC).", "Together these used 14 vCPU-minutes."]}}